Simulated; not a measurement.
{"formula": "BaCu5As3", "space_group": "Cmcm", "property": "Bader charges", "method": {"name": "r²SCAN, with Bader's analysis of the density", "program": "our DFT code", "known_error": "In our tests on over 100 crystals, our DFT code's and VASP's mean charges of an element differed by 0.01 e in the median, and by about 0.3 e at most, in perchlorates, where our DFT code's match a calculation with all the electrons."}, "notes": ["Sites are numbered by element in the order of the structure's list, and are given only where an element's atoms differ by 0.05 e or more.", "A Bader charge is not an oxidation state: in a salt it's usually smaller, and in an alloy it also counts how the atoms share the space.", "Our own script averages the atoms' charges, and gives any maximum of the density on a bond between two like atoms of a non-metal or metalloid to those atoms.", "Electrons between the atoms, as in an electride, count as an atom's unless the density has a maximum there."], "values": {"mean_charges_e": {"Ba": 1.31, "Cu": 0.17, "As": -0.73}, "charges_of_unlike_sites_e": {"Cu1": 0.22, "Cu2": 0.16, "Cu3": 0.16}, "mean_basin_volumes_Å3": {"Ba": 25.1, "Cu": 13.2, "As": 21.2}}, "structure": {"cell": {"a": 4.006, "b": 12.549, "c": 12.32}, "sites": [["Ba", "4c", 0, 0.1686, 0.25], ["Cu", "4a", 0, 0, 0], ["Cu", "8f", 0, 0.1847, 0.5652], ["Cu", "8f", 0, 0.4488, 0.1463], ["As", "4c", 0, 0.8882, 0.25], ["As", "8f", 0, 0.3769, 0.5424]], "relaxed_in": "r²SCAN", "starting_structure": "a calculated one from the Alexandria database"}, "ground_state": {"method": "r²SCAN", "program": "our DFT code", "energy_above_hull_meV_per_atom": 8, "magnetic_order": "none"}, "run_times": {"this_property": ["Our DFT code, r²SCAN single point with Bader charges (18 atoms, 288 k-points): 58 s on 16 vCPUs (Intel Xeon)."]}}